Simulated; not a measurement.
{"formula": "La2Mg3Cu2Al", "space_group": "Cm", "property": "electric field gradients and quadrupole couplings", "method": {"name": "r²SCAN", "program": "dft", "known_error": "In our tests on 74 crystals, 83 quadrupole couplings of various elements lay typically 10% from the measured ones, and within 25% four times in five, though small ones can be far off."}, "notes": ["The gradients are for atoms at rest. Vzz is the tensor's principal value of largest size. A coupling is the size of eQVzz/h, for the isotope's tabulated quadrupole moment Q (Stone, IAEA, INDC(NDS)-0833, 2021). A site's number counts its element's sites in the structure's order."], "caution": "Some of these results are doubtful; see the notes after them.", "values": {"sites": {"La1": {"Vzz_1e21_V_per_m2": -7.12, "asymmetry": 0.81, "isotope": "139La", "quadrupole_coupling_size_MHz": 35.5, "highest_NQR_line_MHz": 7.07}, "La2": {"Vzz_1e21_V_per_m2": -7.96, "asymmetry": 0.52, "isotope": "139La", "quadrupole_coupling_size_MHz": 39.7, "highest_NQR_line_MHz": 8.26}, "Mg1": {"Vzz_1e21_V_per_m2": -0.59, "asymmetry": 0.32, "isotope": "25Mg", "quadrupole_coupling_size_MHz": 2.86, "highest_NQR_line_MHz": 0.841}, "Mg2": {"Vzz_1e21_V_per_m2": 0.87, "asymmetry": 0.5, "isotope": "25Mg", "quadrupole_coupling_size_MHz": 4.18, "highest_NQR_line_MHz": 1.2}, "Mg3": {"Vzz_1e21_V_per_m2": -0.41, "asymmetry": 0.97, "isotope": "25Mg", "quadrupole_coupling_size_MHz": 1.96, "highest_NQR_line_MHz": 0.521}, "Cu1": {"Vzz_1e21_V_per_m2": 6.32, "asymmetry": 0.23, "Vzz_axis": "towards a neighbouring La", "isotope": "63Cu", "quadrupole_coupling_size_MHz": 33.6, "highest_NQR_line_MHz": 17.0}, "Cu2": {"Vzz_1e21_V_per_m2": 4.59, "asymmetry": 0.06, "Vzz_axis": "at 68° to its shortest bond (to Al)", "isotope": "63Cu", "quadrupole_coupling_size_MHz": 24.4, "highest_NQR_line_MHz": 12.2}, "Al": {"Vzz_1e21_V_per_m2": 1.09, "asymmetry": 0.02, "isotope": "27Al", "quadrupole_coupling_size_MHz": 3.87, "highest_NQR_line_MHz": 1.16}}}, "structure": {"cell": {"a": 10.259, "b": 4.485, "c": 7.79, "beta": 91.06}, "sites": [["La", "2a", 0, 0, 0], ["La", "2a", 0.115, 0, 0.5151], ["Mg", "2a", 0.4013, 0, 0.3068], ["Mg", "2a", 0.406, 0, 0.7006], ["Mg", "2a", 0.7088, 0, 0.1978], ["Cu", "2a", 0.2788, 0, 0.9872], ["Cu", "2a", 0.824, 0, 0.5202], ["Al", "2a", 0.7094, 0, 0.8104]], "relaxed_in": "r²SCAN", "starting_structure": "a calculated one from the Open Quantum Materials Database"}, "ground_state": {"method": "r²SCAN", "program": "dft", "energy_above_hull_meV_per_atom": 28, "magnetic_order": "none"}, "notes_on_the_results": {"notes": ["By Löwdin's projections, Cu1's d orbitals hold 9.74 electrons, and dxy + dx²−y² − (dxz + dyz)/2 − dz² is +0.02, with z along the axis of Vzz; Cu2's d orbitals hold 9.75 electrons, and dxy + dx²−y² − (dxz + dyz)/2 − dz² is +0.02, with z along the axis of Vzz. These counts move charge from anions to cations, so they compare only between sites with like neighbours, and to about 0.03 electron. A positive imbalance makes Vzz more positive, but uneven p orbitals, which aren't counted, often outweigh it.", "At La1, La2, Mg1, Mg2, Mg3 and Al, a coarser mesh of k-points may change the gradient by up to a quarter, or by 0.04 × 10²¹ V/m² where it is small.", "Where the asymmetry is near 1, Vzz's sign and axis say little."]}, "run_times": {"this_property": ["r²SCAN single point with electric field gradients, 2 runs (8 atoms): 30 s (980 k-points) and 53 s (2,240 k-points) on 16 vCPUs (AMD EPYC).", "r²SCAN single point (8 atoms, 540 k-points): 20 s on 16 vCPUs (AMD EPYC).", "Together these used 27 vCPU-minutes."]}}